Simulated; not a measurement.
{"formula": "MnCo", "space_group": "Cm", "property": "Bader charges", "method": {"name": "r²SCAN, with Bader's analysis of the density", "program": "our DFT code", "known_error": "In our tests on over 100 crystals, our DFT code's and VASP's mean charges of an element differed by 0.01 e in the median, and by about 0.3 e at most, in perchlorates, where our DFT code's match a calculation with all the electrons."}, "notes": ["Sites are numbered by element in the order of the structure's list, and are given only where an element's atoms differ by 0.05 e or more.", "A Bader charge is not an oxidation state: in a salt it's usually smaller, and in an alloy it also counts how the atoms share the space.", "Our own script averages the atoms' charges, and gives any maximum of the density on a bond between two like atoms of a non-metal or metalloid to those atoms.", "Electrons between the atoms, as in an electride, count as an atom's unless the density has a maximum there.", "The remaining notes are on the crystal's structure and ground state.", "r²SCAN puts the magnetic metals Cr, Fe and Co too low in energy beside many of their compounds, so one that has been made can seem unstable, most of all where that element is among its competing phases.", "r²SCAN can give a metal moments that are too large, or that the real one lacks, and can choose the wrong order.", "r²SCAN's large moments on Mn made several metals' volumes over 5% too large in our tests."], "caution": "The crystal's structure or ground state is in some doubt; see the notes after the results.", "structure": {"cell": {"a": 8.949, "b": 2.936, "c": 5.917, "beta": 109.33}, "sites": [["Mn", "2a", 0, 0, 0], ["Mn", "2a", 0.0034, 0, 0.5116], ["Mn", "2a", 0.3275, 0, 0.1711], ["Co", "2a", 0.3169, 0, 0.6616], ["Co", "2a", 0.6653, 0, 0.3408], ["Co", "2a", 0.6674, 0, 0.8364]], "relaxed_in": "r²SCAN", "starting_structure": "a calculated one from the Alexandria database"}, "values": {"mean_charges_e": {"Mn": 0.34, "Co": -0.34}, "charges_of_unlike_sites_e": {"Mn1": 0.35, "Mn2": 0.39, "Mn3": 0.29, "Co1": -0.25, "Co2": -0.39, "Co3": -0.39}, "mean_basin_volumes_Å3": {"Mn": 11.7, "Co": 12.7}}, "ground_state": {"method": "r²SCAN", "program": "our DFT code", "energy_above_hull_meV_per_atom": 100, "magnetic_order": "antiferromagnetic"}, "notes_on_the_results": {"notes": ["The remaining notes are on the crystal's structure and ground state.", "The crystal's relaxation moved far from the starting structure.", "Another structure of this formula, one from the Materials Project in space group Pm-3m, lies 30 meV per atom below the crystal."]}, "run_times": {"this_property": ["Our DFT code, r²SCAN single point with Bader charges (12 atoms, 594 k-points, spin-polarised): 4.0 min on 16 vCPUs (Intel Xeon)."]}}